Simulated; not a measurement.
{"formula": "PbAl2GeO6", "space_group": "C2/c", "property": "electric field gradients and quadrupole couplings", "method": {"name": "r²SCAN", "program": "dft", "known_error": "In our tests on 74 crystals, 83 quadrupole couplings of various elements lay typically 10% from the measured ones, and within 25% four times in five, though small ones can be far off."}, "notes": ["The gradients are for atoms at rest. Vzz is the tensor's principal value of largest size. A coupling is the size of eQVzz/h, for the isotope's tabulated quadrupole moment Q (Stone, IAEA, INDC(NDS)-0833, 2021). A site's number counts its element's sites in the structure's order.", "Spin–orbit coupling is left out, which can move the gradients at and beside Pb. In our tests it moved some heavy elements' by next to nothing, and Bi's in Bi₂Se₃ by over half.", "We haven't compared a gradient at Pb with measurement, so the known error doesn't cover it.", "The remaining notes are on the crystal's structure and ground state.", "The gap in r²SCAN is typically 20 to 30% too narrow, by our tests.", "With spin–orbit coupling a gap in r²SCAN is usually too narrow, so it needn't be nearer the real one than the gap without."], "caution": "Some of these results are doubtful; see the notes after them.", "structure": {"cell": {"a": 9.571, "b": 11.131, "c": 5.62, "beta": 109.66}, "sites": [["Pb", "4e", 0, 0.1502, 0.25], ["Al", "8f", 0.2401, 0.0798, 0.8488], ["Ge", "4e", 0, 0.6984, 0.25], ["O", "8f", 0.0743, 0.3739, 0.0375], ["O", "8f", 0.1369, 0.208, 0.7041], ["O", "8f", 0.1849, 0.0243, 0.097]], "relaxed_in": "r²SCAN", "starting_structure": "a calculated one from the Alexandria database"}, "values": {"sites": {"Pb": {"Vzz_1e21_V_per_m2": -18.9, "asymmetry": 0.07}, "Al": {"Vzz_1e21_V_per_m2": 1.37, "asymmetry": 0.98, "isotope": "27Al", "quadrupole_coupling_size_MHz": 4.86, "highest_NQR_line_MHz": 1.29}, "Ge": {"Vzz_1e21_V_per_m2": -7.08, "asymmetry": 0.27, "isotope": "73Ge", "quadrupole_coupling_size_MHz": 33.5, "highest_NQR_line_MHz": 5.56}, "O1": {"Vzz_1e21_V_per_m2": 9.52, "asymmetry": 0.29, "isotope": "17O", "quadrupole_coupling_size_MHz": 5.89, "highest_NQR_line_MHz": 1.74}, "O2": {"Vzz_1e21_V_per_m2": 7.9, "asymmetry": 0.32, "isotope": "17O", "quadrupole_coupling_size_MHz": 4.89, "highest_NQR_line_MHz": 1.44}, "O3": {"Vzz_1e21_V_per_m2": -2.83, "asymmetry": 0.84, "isotope": "17O", "quadrupole_coupling_size_MHz": 1.75, "highest_NQR_line_MHz": 0.475}}}, "ground_state": {"method": "r²SCAN", "program": "dft", "energy_above_hull_meV_per_atom": 75, "magnetic_order": "none"}, "notes_on_the_results": {"notes": ["By Löwdin's projections, Al's p orbital along the axis of Vzz holds 0.38 electrons, and the two across it 0.41 each on average. These counts move charge from anions to cations, so they compare only between sites with like neighbours, and to about 0.03 electron. In our tests an imbalance of under 0.2 electron followed the gradient poorly.", "Where the asymmetry is near 1, Vzz's sign and axis say little."]}, "run_times": {"this_property": ["r²SCAN single point with electric field gradients (20 atoms, 144 k-points): 4 s on 16 vCPUs (AMD EPYC).", "r²SCAN single point (20 atoms, 144 k-points): 11 s on 16 vCPUs (Intel Xeon).", "Together these used 4.0 vCPU-minutes."]}}